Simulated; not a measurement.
{"material": "amorphous La₀.₇Be₀.₃O₁.₃₅ on 4H-SiC", "family": "amorphous insulators on GaN and silicon carbide", "design": {"channel": "4H-SiC", "host": "La", "guest": "Be", "share": 0.3, "nitrogen": 0}, "what": "one cell of amorphous La₀.₇Be₀.₃O₁.₃₅", "formula": "Be13La30O58", "method": "Quenched from the melt with the learned potential PET-MAD, which also gave the vibrations, and relaxed with its cell in r²SCAN (our DFT code). The gap with vibrations is from one snapshot, so its difference from the gap at rest is noisy. A gap is at Γ. It passes over one filled level for every 20 anions, and up to as many empty ones that are spread over fewer than ten atoms. The optical permittivity is from r²SCAN in VASP.", "check_against_measurements": {"summary": "Barriers for holes were compared with 18 photoemission values from three groups, mostly of simple oxides on GaN. A change of insulator within one group's values was 0.63 eV off, against 1.03 eV for predicting no change, but among the metal oxides alone it was hardly better than predicting no change. Barriers for electrons failed the same check (1.6 eV off, no better than no change), and oxynitrides, the interface's own dipole and the other properties are unchecked.", "properties": {"barrier for holes": {"bar": "missed, with an error in a change of 0.63 eV, where 0.5 was allowed and predicting no change gives 1.03", "least_change_taken_as_resolved": "0.65 eV"}}, "failed": {"barrier for electrons": "an error in a change of 1.63 eV, against a bar of 0.50 and 1.60 for predicting no change"}}, "known_limit": "Against 12 measured cases on GaN and SiC, ten of this method's conduction edges were within about 0.8 eV, as often high as low. MgO's was about 3 eV too low, and that of an oxide of Al and Ti 1.5 eV too high. So a change in the barrier for electrons between insulators was no better than predicting none.", "caveats": ["By our own rule, a cell is partly crystallised if its cations' strongest Bragg peak is over half a perfect crystal's. Glassy ones have 0.15 to 0.4 of it, and some lie between.", "The hybrid's gaps of these glasses can miss those of real films by about 2 eV either way. Silica's is 9.9 eV against a measured 8.9 (Afanas'ev and Stesmans, 2000), and MgO's barriers on GaN are 2.3 eV for holes and 0.1 for electrons, against a measured 1.2 and 2.8 (Supardan and colleagues, 2019)."], "quench_ps": 14.4, "partly_crystallised": false, "density_g_cm3": 5.62, "optical_permittivity_zz": 3.997, "gap_ev": {"r2scan": 3.857, "hse06": 4.872, "dielectric_dependent_pbe0": 5.614, "dielectric_dependent_pbe0_with_vibrations": 5.469}, "cations": {"Be": {"anions_around": 3.308, "median_bond_angstrom": 1.569}, "La": {"anions_around": 6.667, "median_bond_angstrom": 2.479}}, "largest_force_left_ev_angstrom": 0.056, "structure_from_learned_potential": {"lattice_angstrom": [[11.52, 0.0, 0.0], [0.0, 11.52, 0.0], [0.0, 0.0, 11.52]], "sites_fractional": [["Be", 0.6198, 0.517, 0.6278], ["Be", 0.9427, 0.1346, 0.7801], ["O", 0.5197, 0.3196, 0.8472], ["La", 0.9036, 0.8478, 0.8515], ["La", 0.894, 0.5569, 0.9967], ["O", 0.1483, 0.2008, 0.5569], ["O", 0.942, 0.6574, 0.7996], ["La", 0.9534, 0.8447, 0.3981], ["O", 0.23, 0.7647, 0.2524], ["O", 0.3025, 0.9156, 0.6797], ["Be", 0.9729, 0.0626, 0.1919], ["O", 0.7193, 0.9338, 0.2971], ["O", 0.5951, 0.1748, 0.019], ["La", 0.1256, 0.0232, 0.6482], ["La", 0.1149, 0.8488, 0.0943], ["Be", 0.5709, 0.3062, 0.9761], ["La", 0.6728, 0.2906, 0.4637], ["La", 0.7678, 0.8232, 0.1352], ["O", 0.9951, 0.6474, 0.4634], ["O", 0.4729, 0.3627, 0.0636], ["Be", 0.3849, 0.9491, 0.7827], ["O", 0.401, 0.2377, 0.4513], ["O", 0.8392, 0.1489, 0.8718], ["O", 0.1431, 0.9547, 0.4572], ["O", 0.8039, 0.9643, 0.9926], ["La", 0.005, 0.3466, 0.5278], ["O", 0.1049, 0.8999, 0.8683], ["O", 0.1511, 0.5494, 0.8554], ["Be", 0.7574, 0.0225, 0.3856], ["O", 0.8698, 0.2716, 0.3766], ["La", 0.8442, 0.6294, 0.618], ["La", 0.2455, 0.7387, 0.7852], ["O", 0.3881, 0.5367, 0.2224], ["La", 0.6234, 0.764, 0.4211], ["La", 0.3751, 0.457, 0.8952], ["O", 0.8135, 0.4515, 0.5218], ["O", 0.6277, 0.6449, 0.583], ["O", 0.9498, 0.7523, 0.036], ["O", 0.4028, 0.6079, 0.7447], ["La", 0.5334, 0.0337, 0.2771], ["La", 0.8531, 0.5128, 0.3284], ["O", 0.2321, 0.7023, 0.9978], ["O", 0.6611, 0.0778, 0.4562], ["O", 0.9174, 0.1381, 0.094], ["La", 0.2272, 0.1503, 0.3758], ["La", 0.7532, 0.0134, 0.6272], ["O", 0.6047, 0.2209, 0.2777], ["O", 0.3093, 0.3668, 0.7177], ["O", 0.1644, 0.4879, 0.4621], ["La", 0.1208, 0.3257, 0.7911], ["La", 0.3575, 0.1597, 0.0079], ["O", 0.5392, 0.7026, 0.2316], ["La", 0.1948, 0.5596, 0.2717], ["La", 0.608, 0.005, 0.9171], ["O", 0.9655, 0.9313, 0.207], ["O", 0.8033, 0.826, 0.5309], ["La", 0.7504, 0.2657, 0.1503], ["O", 0.3664, 0.1389, 0.2092], ["O", 0.4144, 0.6472, 0.4228], ["Be", 0.1594, 0.5899, 0.985], ["O", 0.0358, 0.1448, 0.2805], ["O", 0.038, 0.5102, 0.6513], ["O", 0.557, 0.9193, 0.0896], ["O", 0.4204, 0.0742, 0.8168], ["O", 0.2097, 0.3372, 0.26], ["O", 0.1048, 0.5248, 0.0876], ["O", 0.0803, 0.1279, 0.8364], ["Be", 0.8597, 0.0848, 0.9851], ["La", 0.0775, 0.3049, 0.1179], ["La", 0.3499, 0.5125, 0.571], ["La", 0.5848, 0.6938, 0.809], ["O", 0.6626, 0.2005, 0.6626], ["O", 0.9542, 0.4321, 0.8554], ["O", 0.4777, 0.6229, 0.9758], ["La", 0.2948, 0.8177, 0.4567], ["O", 0.5441, 0.4178, 0.5803], ["O", 0.2272, 0.3082, 0.9674], ["O", 0.8025, 0.6997, 0.298], ["O", 0.4671, 0.9005, 0.4117], ["O", 0.6726, 0.442, 0.2813], ["La", 0.4303, 0.3339, 0.2676], ["Be", 0.4465, 0.6294, 0.2971], ["Be", 0.93, 0.1539, 0.3658], ["La", 0.5989, 0.5354, 0.1095], ["O", 0.9404, 0.2451, 0.691], ["O", 0.1921, 0.0368, 0.028], ["O", 0.6983, 0.3847, 0.9945], ["O", 0.9337, 0.0051, 0.7105], ["O", 0.9031, 0.4132, 0.1546], ["O", 0.4311, 0.8495, 0.8653], ["Be", 0.1267, 0.0266, 0.9123], ["Be", 0.0239, 0.5449, 0.785], ["O", 0.6934, 0.5201, 0.7441], ["Be", 0.1013, 0.5899, 0.5417], ["La", 0.7616, 0.3309, 0.7932], ["La", 0.4566, 0.2316, 0.6708], ["La", 0.4103, 0.7777, 0.0778], ["O", 0.2041, 0.6774, 0.5893], ["O", 0.8827, 0.0449, 0.4277], ["O", 0.6989, 0.8731, 0.7772], ["O", 0.7171, 0.6672, 0.9978]]}, "structure_after_r2scan": {"lattice_angstrom": [[11.311, -0.243, -0.002], [-0.243, 11.586, 0.263], [-0.002, 0.263, 11.763]], "sites_fractional": [["Be", 0.6206, 0.5146, 0.6351], ["Be", 0.9367, 0.1315, 0.7804], ["O", 0.5213, 0.3202, 0.8485], ["La", 0.8932, 0.8416, 0.8574], ["La", 0.8876, 0.5521, 0.9896], ["O", 0.1451, 0.1965, 0.5512], ["O", 0.9532, 0.6621, 0.7951], ["La", 0.9493, 0.8498, 0.3951], ["O", 0.2374, 0.7653, 0.2415], ["O", 0.2945, 0.9311, 0.6947], ["Be", 0.9738, 0.0643, 0.1905], ["O", 0.7227, 0.9348, 0.2982], ["O", 0.6031, 0.1805, 0.0177], ["La", 0.1168, 0.0193, 0.6464], ["La", 0.112, 0.8451, 0.0907], ["Be", 0.5756, 0.3118, 0.975], ["La", 0.6637, 0.2831, 0.4641], ["La", 0.7647, 0.8214, 0.1402], ["O", 0.0067, 0.6612, 0.4669], ["O", 0.4777, 0.3604, 0.0616], ["Be", 0.3817, 0.954, 0.7934], ["O", 0.4173, 0.2408, 0.4502], ["O", 0.8371, 0.1514, 0.8757], ["O", 0.1466, 0.9555, 0.4561], ["O", 0.8083, 0.9623, 0.9951], ["La", 0.0073, 0.3487, 0.5314], ["O", 0.0971, 0.8969, 0.8657], ["O", 0.1529, 0.5458, 0.8612], ["Be", 0.7577, 0.022, 0.386], ["O", 0.8762, 0.2744, 0.3819], ["La", 0.8528, 0.6275, 0.6165], ["La", 0.2411, 0.7402, 0.7837], ["O", 0.399, 0.5373, 0.2114], ["La", 0.6207, 0.7571, 0.4225], ["La", 0.3725, 0.4542, 0.8946], ["O", 0.8136, 0.4521, 0.5193], ["O", 0.6064, 0.6401, 0.5871], ["O", 0.9435, 0.7442, 0.0435], ["O", 0.3982, 0.6093, 0.7486], ["La", 0.5318, 0.0284, 0.2749], ["La", 0.8493, 0.5125, 0.3287], ["O", 0.2281, 0.707, 0.9921], ["O", 0.6595, 0.0734, 0.4517], ["O", 0.9172, 0.1421, 0.0942], ["La", 0.2266, 0.1499, 0.3801], ["La", 0.7449, 0.0073, 0.6236], ["O", 0.6079, 0.216, 0.2754], ["O", 0.3024, 0.3669, 0.7189], ["O", 0.1652, 0.4946, 0.465], ["La", 0.1126, 0.3243, 0.7994], ["La", 0.3601, 0.1571, 0.013], ["O", 0.5544, 0.7056, 0.2244], ["La", 0.2065, 0.5552, 0.274], ["La", 0.6132, 0.0144, 0.9154], ["O", 0.9685, 0.9323, 0.2038], ["O", 0.8005, 0.8204, 0.5344], ["La", 0.7515, 0.2675, 0.147], ["O", 0.3617, 0.1369, 0.2141], ["O", 0.411, 0.6391, 0.406], ["Be", 0.1623, 0.5885, 0.9861], ["O", 0.0347, 0.1471, 0.278], ["O", 0.0413, 0.5145, 0.6535], ["O", 0.5444, 0.9314, 0.0881], ["O", 0.4222, 0.0762, 0.8303], ["O", 0.214, 0.3418, 0.2675], ["O", 0.1148, 0.5204, 0.0916], ["O", 0.0797, 0.1233, 0.8306], ["Be", 0.8628, 0.0865, 0.9878], ["La", 0.0808, 0.3122, 0.1245], ["La", 0.36, 0.522, 0.5769], ["La", 0.5831, 0.6958, 0.8061], ["O", 0.6536, 0.1873, 0.6645], ["O", 0.9478, 0.4335, 0.8522], ["O", 0.4744, 0.6181, 0.9725], ["La", 0.2849, 0.8102, 0.439], ["O", 0.5474, 0.4098, 0.5938], ["O", 0.2228, 0.3029, 0.9735], ["O", 0.805, 0.7019, 0.3063], ["O", 0.4674, 0.8908, 0.4127], ["O", 0.6647, 0.4409, 0.2821], ["La", 0.4365, 0.3321, 0.2647], ["Be", 0.4571, 0.6283, 0.2859], ["Be", 0.9331, 0.158, 0.3672], ["La", 0.5996, 0.5371, 0.1033], ["O", 0.9366, 0.2462, 0.6933], ["O", 0.1965, 0.0274, 0.0173], ["O", 0.7041, 0.3943, 0.9902], ["O", 0.9214, 0.0068, 0.7168], ["O", 0.8996, 0.4208, 0.1563], ["O", 0.4305, 0.8475, 0.8643], ["Be", 0.1278, 0.0212, 0.9044], ["Be", 0.0261, 0.5456, 0.7853], ["O", 0.7039, 0.5232, 0.7418], ["Be", 0.1078, 0.594, 0.543], ["La", 0.756, 0.3282, 0.789], ["La", 0.4482, 0.2323, 0.6779], ["La", 0.4111, 0.7734, 0.0693], ["O", 0.2164, 0.6799, 0.5886], ["O", 0.8845, 0.0459, 0.4302], ["O", 0.691, 0.8772, 0.78], ["O", 0.7167, 0.6766, 0.9865]]}, "run_times": ["r²SCAN and HSE06 on the channel's crystal in our DFT code (8 atoms): 8 s on 16 vCPUs (Intel Xeon).", "melt, quench and vibrations of the glass with PET-MAD, 6 runs (101 atoms): 2,463 to 2,629 s each on 4 vCPUs (AMD EPYC).", "r²SCAN relaxation of the glass in our DFT code, 6 runs (101 atoms): 337 to 591 s each on 16 vCPUs (AMD EPYC, Intel Xeon).", "levels of the glass in our DFT code, once with HSE06 and twice with dielectric-dependent PBE0, 6 runs (101 atoms): 236 to 787 s each on 16 vCPUs (AMD EPYC, Intel Xeon).", "melt and quench of the insulator on the channel with PET-MAD, 10 runs (274 atoms): 826 to 1,946 s each on 16 vCPUs (AMD EPYC, Intel Xeon).", "r²SCAN relaxation of the stack in our DFT code, 10 runs (370 atoms): 207 to 620 s each on 16 vCPUs (AMD EPYC, Intel Xeon)."]}